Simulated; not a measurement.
{"formula": "HfFe4Al8", "space_group": "I4/mmm", "property": "surface energy and work function", "of": {"face": "(1 0 1)", "terminations": ["HfFe2Al2, with Al at 1.22 Å beneath it as cut", "Al, with Al at 0.23 Å and Fe2Al2 at 0.92 Å beneath it as cut"]}, "method": {"name": "r²SCAN on a slab", "program": "dft", "known_error": "In our r²SCAN tests on four faces of Fe and Ni, work functions were 0.25 to 1.0 eV too low, and Fe's mean surface energy matched measurement; other magnets' are untested."}, "notes": ["The slab was started in the crystal's magnetic order, and no other was tried at the face.", "The surface stress is rough: in our test on one face of a metal, it went from 0.8 to 1.9 N/m with the mesh and the thickness.", "The moments are sizes, for each element's outermost atoms, however deep those lie. Each is within a sphere whose radius is about 0.4 of its atom's shortest bond, so a change in that bond at the face changes the value by that alone.", "The cut breaks 23.6 Al–Al (2.69 to 3.15 Å), 18.8 Fe–Al (2.49 to 2.59 Å), 11.8 Hf–Al (2.90 to 3.08 Å), 4.7 Fe–Fe (2.47 Å) and 4.7 Hf–Fe (3.27 Å) bonds per nm², for the two new faces together.", "The slab's two sides differ, so its energy and stress are their means, and any pair of numbers is in the order of the terminations.", "The slab is bare and stoichiometric. A learned potential (PET-OMat) chose its cut and starting positions, from which r²SCAN relaxed it, with its middle held. A reconstruction may have been missed, and no other thickness was tried.", "The values leave out spin–orbit coupling.", "The remaining notes are on the crystal's structure and ground state.", "r²SCAN can give a metal moments that are too large, or that the real one lacks, and can choose the wrong order."], "values": {"mean_surface_energy_J_per_m2": 1.99, "work_function_eV": [4.32, 4.21], "mean_tensile_surface_stress_averaged_over_directions_N_per_m": 0.8, "outer_atoms_move_out_from_slab_middle_A": [{"Fe": 0.02, "Hf": -0.26, "Al": 0.05}, {"Al": -0.08}], "moment_within_spheres_of_topmost_atoms_μB": [{"Fe": 2.69}, {"Fe": 2.2}], "their_moment_within_spheres_in_the_crystal_μB": [{"Fe": 1.84}, {"Fe": 1.84}]}, "structure": {"cell": {"a": 8.576, "c": 4.941}, "sites": [["Hf", "2a", 0, 0, 0], ["Fe", "8f", 0.25, 0.25, 0.25], ["Al", "8i", 0.3382, 0, 0], ["Al", "8j", 0.2847, 0.5, 0]], "relaxed_in": "r²SCAN", "starting_structure": "a calculated one from the Materials Project", "slab": {"atoms": 39, "thickness_A": 12.8, "surface_cell": {"a": 6.55, "b": 6.55, "gamma": 81.8}}}, "ground_state": {"method": "r²SCAN", "program": "dft", "energy_above_hull_meV_per_atom": 0, "magnetic_order": "ferromagnetic"}, "notes_on_the_results": {"notes": ["Another cut of this face gives 1.95 J/m², as the mean of its two sides."]}, "run_times": {"this_property": ["The learned potential PET-OMat, first guess at the structure, which DFT may not use (13 atoms): 9 s on 4 vCPUs (Intel Xeon).", "The learned potential PET-OMat, screening and relaxations of candidate slabs, 3 runs (at most 96 atoms): from 72 s (1 face) to 4.7 min (12 faces) on 16 vCPUs (AMD EPYC), summing to 7.2 min.", "r²SCAN relaxation in a fixed cell (39 atoms, 40 k-points, spin-polarised, cell with vacuum, 5 steps): 6 s on one H100 GPU.", "r²SCAN relaxation in a fixed cell, 4 runs (spin-polarised, cell with vacuum): from 55 s (26 atoms, 64 k-points, 5 steps) to 2.1 min (52 atoms, 24 k-points, 5 steps) on 16 vCPUs (AMD EPYC), summing to 7.0 min.", "r²SCAN single point, 6 runs (spin-polarised): from 65 s (26 atoms, 605 k-points) to 2.4 min (39 atoms, 81 k-points, cell with vacuum) on 16 vCPUs, summing to 11 min.", "r²SCAN single point, 3 runs (spin-polarised): from 73 s (13 atoms, 11×11×11 k-mesh) to 2.4 min (26 atoms, 121 k-points, cell with vacuum) on 4 vCPUs, summing to 5.0 min.", "Together these used 7.0 vCPU-hours and 6 s of an H100.", "These runs were for 5 cuts of its faces together."]}}